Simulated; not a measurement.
{"material": "amorphous Al₇₉B₂₁ oxide", "family": "silicate glasses and oxynitrides", "design": {"base": "Al", "second": "B", "second_percent": 21, "third": null, "third_percent": 0, "fourth": null, "fourth_percent": 0, "nitrogen": 0}, "nominal_atomic_percent": {"Al": 31.6, "B": 8.4, "O": 60.0}, "method": "One cell of this glass, which learned potentials quenched from the melt and DFT then relaxed. One cell's values scatter about the glass's. Springs kept the hot anions from pairing. So fast a quench leaves more disorder than a real glass has, and the composition may really crystallise or unmix. VASP then calculated the cells in r²SCAN+rVV10 at one k-point, without spin. A learned potential proposes how the ions follow a strain or a field, and directions in which it slides are pinned. That can leave one cell's modulus a fifth too high. The moduli are Voigt's averages, an upper bound. Neighbours are counted within 1.32 times the cation's usual distance to its three nearest anions, and their means are over the cations. The mean bond length averages each kind of bond's median. The formation energy is from the elements' crystals and molecules, with no correction. The electrons' responses are plain r²SCAN's. The spectrum is of independent electrons on a finer mesh, with the empty bands raised by HSE06's shift. Tauc's line is fitted where α is 30,000 to 200,000 per cm, and no gap is given where it ends well below the cells' lowest transitions. The index is at 633 nm, from ε∞ in a finite field, with that spectrum's dispersion.", "check_against_measurements": {"summary": "Against measurements on dense films and bulk glasses of oxides and oxynitrides, this method's mean error, and its root-mean-square error in a change, were: density 1% low and 5% (45 cases); Young's modulus 18% low and 21% (29 cases); index 1% high and 3% (34 cases); dielectric constant κ 3% low and 37% (76 cases); Tauc gap 13% low and 23% (31 cases, and 1 with no value). Over amorphous materials of all sorts, they were 1% high and 2% for 50 bond lengths, and 1% high and 13% for 53 coordination numbers. No formation energy or thermal conductivity was compared.", "properties": {"density": {"bar": "met", "least_change_taken_as_resolved": "12%"}, "Young's modulus": {"bar": "missed, with an error in a change of 21% (23% among films), against a bar of 11% and 64% for predicting no change", "least_change_taken_as_resolved": "26%"}, "refractive index": {"bar": "missed, with an error in a change of 4.1% among films, against a bar of 3.5% and 19% for predicting no change", "least_change_taken_as_resolved": "7%"}, "dielectric constant κ": {"bar": "missed, with an error in a change of 37% (45% among films), against a bar of 15% and 90% for predicting no change", "least_change_taken_as_resolved": "45%"}, "Tauc gap": {"bar": "missed, with an error in a change of 23%, against a bar of 9% and 39% for predicting no change", "least_change_taken_as_resolved": "26%"}, "mean bond length": {"bar": "missed, with an error in a change of 2.7% among films, against a bar of 2% and 22% for predicting no change", "least_change_taken_as_resolved": "4%"}, "mean coordination number": {"bar": "missed, with an error in a change of 13% (15% among films), against a bar of 10% and 69% for predicting no change", "least_change_taken_as_resolved": "17%"}}}, "atoms_in_the_cell": {"Al": 32, "B": 8, "O": 60}, "density_g_per_cm3": 3.08, "youngs_modulus_gpa": 159.215, "mean_coordination": 4.425, "mean_bond_length_angstrom": 1.757, "formation_energy_ev_per_atom": -3.073, "bulk_modulus_gpa": 108.875, "shear_modulus_gpa": 63.368, "failures": [], "structure_from_the_learned_potential": {"cubic_cell_side_angstrom": 10.095, "positions_angstrom": {"Al": [[1.062, 8.956, 6.015], [7.928, 0.913, 6.028], [6.072, 4.187, 9.113], [9.747, 4.545, 4.205], [1.809, 3.044, 3.29], [0.704, 3.304, 0.039], [3.155, 1.738, 6.325], [6.693, 3.223, 4.032], [0.77, 8.787, 3.09], [0.339, 2.788, 6.977], [10.024, 0.442, 8.225], [6.649, 5.315, 6.121], [4.503, 1.346, 9.564], [6.521, 8.205, 7.098], [0.797, 7.623, 0.709], [3.264, 5.794, 9.161], [8.482, 7.722, 5.134], [7.405, 5.968, 2.801], [4.035, 8.255, 0.631], [5.894, 2.341, 1.419], [2.326, 6.111, 3.036], [0.762, 7.469, 8.164], [7.116, 0.195, 9.123], [3.249, 3.782, 0.775], [9.32, 0.365, 1.04], [8.48, 3.469, 1.35], [8.589, 5.949, 9.857], [3.606, 7.054, 6.151], [6.313, 7.223, 10.029], [5.845, 2.391, 6.946], [6.454, 8.772, 2.734], [5.386, 9.682, 5.159]], "B": [[2.188, 0.52, 4.167], [9.858, 1.427, 3.938], [4.117, 4.697, 6.532], [3.527, 8.203, 3.442], [9.774, 5.468, 6.364], [4.856, 4.783, 2.646], [2.63, 0.111, 8.998], [7.586, 0.794, 3.153]], "O": [[0.899, 7.038, 2.396], [9.53, 6.141, 5.154], [9.409, 4.451, 0.14], [2.129, 0.219, 5.602], [3.492, 4.842, 2.33], [7.041, 1.048, 7.601], [9.559, 1.243, 6.638], [0.063, 2.733, 3.914], [7.418, 6.868, 6.407], [4.274, 3.373, 6.364], [3.553, 9.812, 9.984], [2.084, 4.438, 9.666], [2.494, 9.306, 3.469], [5.729, 8.42, 1.192], [7.333, 2.181, 2.648], [2.075, 7.756, 6.822], [1.83, 2.823, 6.232], [7.281, 9.285, 5.822], [4.889, 5.605, 5.779], [5.269, 2.589, 8.622], [0.077, 5.945, 7.521], [1.751, 3.043, 1.535], [9.584, 4.112, 6.104], [6.986, 5.833, 9.063], [4.18, 2.285, 0.939], [4.825, 8.653, 3.763], [6.73, 8.58, 8.78], [4.904, 8.301, 6.394], [6.903, 2.276, 5.446], [8.818, 0.155, 9.484], [5.649, 5.824, 2.608], [4.516, 4.698, 9.902], [9.545, 2.092, 1.125], [3.049, 7.103, 4.38], [7.677, 6.641, 1.142], [4.55, 7.127, 9.487], [9.67, 7.306, 9.6], [3.317, 5.518, 7.342], [2.826, 1.733, 3.928], [2.039, 7.168, 9.597], [8.702, 4.645, 2.71], [0.737, 0.563, 3.564], [7.53, 7.575, 3.623], [8.014, 9.97, 2.139], [0.411, 2.281, 8.678], [6.368, 0.261, 3.661], [0.446, 9.242, 1.393], [4.766, 0.971, 6.051], [10.055, 8.553, 4.666], [5.32, 3.49, 2.94], [6.63, 4.076, 7.338], [6.892, 3.543, 0.548], [6.1, 0.879, 0.279], [1.382, 9.776, 8.939], [7.206, 4.814, 4.539], [3.34, 7.59, 2.119], [3.191, 1.106, 8.231], [8.613, 0.916, 4.227], [9.939, 8.858, 7.301], [1.415, 4.742, 3.787]]}}, "structure_relaxed_by_dft": {"cubic_cell_side_angstrom": 10.098, "positions_angstrom": {"Al": [[1.064, 8.959, 6.022], [7.935, 0.913, 6.031], [6.071, 4.19, 9.119], [9.754, 4.541, 4.197], [1.819, 3.048, 3.285], [0.693, 3.304, 0.041], [3.163, 1.735, 6.336], [6.696, 3.225, 4.037], [0.769, 8.793, 3.093], [0.344, 2.789, 6.977], [10.025, 0.441, 8.226], [6.651, 5.325, 6.121], [4.509, 1.345, 9.565], [6.524, 8.208, 7.102], [0.795, 7.625, 0.717], [3.26, 5.798, 9.165], [8.484, 7.727, 5.129], [7.405, 5.974, 2.807], [4.027, 8.252, 0.627], [5.892, 2.333, 1.426], [2.329, 6.115, 3.04], [0.763, 7.471, 8.17], [7.122, 0.194, 9.129], [3.24, 3.782, 0.771], [9.327, 0.363, 1.039], [8.471, 3.463, 1.355], [8.587, 5.952, 9.861], [3.607, 7.062, 6.158], [6.314, 7.229, 10.036], [5.85, 2.39, 6.948], [6.455, 8.778, 2.733], [5.395, 9.686, 5.161]], "B": [[2.198, 0.522, 4.166], [9.866, 1.426, 3.945], [4.117, 4.698, 6.542], [3.535, 8.2, 3.445], [9.779, 5.471, 6.359], [4.857, 4.785, 2.644], [2.633, 0.113, 8.992], [7.592, 0.795, 3.156]], "O": [[0.9, 7.043, 2.404], [9.521, 6.138, 5.143], [9.398, 4.449, 0.141], [2.133, 0.221, 5.609], [3.486, 4.835, 2.332], [7.046, 1.045, 7.603], [9.566, 1.243, 6.64], [0.068, 2.736, 3.906], [7.427, 6.876, 6.406], [4.277, 3.372, 6.367], [3.567, 9.813, 9.975], [2.071, 4.452, 9.677], [2.499, 9.301, 3.474], [5.722, 8.421, 1.194], [7.338, 2.186, 2.651], [2.078, 7.764, 6.832], [1.835, 2.819, 6.229], [7.281, 9.29, 5.822], [4.894, 5.62, 5.799], [5.279, 2.586, 8.625], [0.078, 5.955, 7.515], [1.744, 3.038, 1.53], [9.59, 4.109, 6.099], [6.985, 5.837, 9.067], [4.179, 2.289, 0.931], [4.833, 8.655, 3.768], [6.738, 8.583, 8.785], [4.908, 8.308, 6.397], [6.912, 2.279, 5.451], [8.821, 0.155, 9.487], [5.652, 5.826, 2.595], [4.509, 4.695, 9.901], [9.541, 2.092, 1.123], [3.055, 7.097, 4.388], [7.678, 6.645, 1.146], [4.554, 7.127, 9.487], [9.675, 7.304, 9.607], [3.309, 5.52, 7.348], [2.836, 1.738, 3.915], [2.04, 7.175, 9.605], [8.702, 4.647, 2.708], [0.74, 0.556, 3.573], [7.528, 7.581, 3.623], [8.02, 9.969, 2.141], [0.412, 2.284, 8.68], [6.367, 0.263, 3.659], [0.448, 9.245, 1.394], [4.774, 0.973, 6.054], [10.057, 8.551, 4.673], [5.326, 3.49, 2.941], [6.623, 4.086, 7.339], [6.885, 3.542, 0.553], [6.109, 0.882, 0.282], [1.38, 9.792, 8.944], [7.185, 4.826, 4.532], [3.343, 7.582, 2.119], [3.199, 1.111, 8.227], [8.615, 0.917, 4.236], [9.942, 8.861, 7.308], [1.416, 4.743, 3.779]]}}, "run_times": ["melt and quench on the learned potential PET-MAD-S 1.6, 6 runs (100 atoms): 6,317 to 7,659 s each on 4 vCPUs (AMD EPYC).", "r²SCAN+rVV10 relaxation in VASP, 6 runs (100 atoms): 171 to 390 s each on 16 vCPUs (AMD EPYC, Intel Xeon).", "r²SCAN response to a field in VASP, 4 runs (100 atoms): 382 to 1,039 s each on 16 vCPUs (AMD EPYC, Intel Xeon).", "r²SCAN+rVV10 force constants in VASP, 4 runs (100 atoms): 320 to 530 s each on 16 vCPUs (AMD EPYC, Intel Xeon).", "r²SCAN+rVV10 elastic constants in VASP, 6 runs (100 atoms): 412 to 777 s each on 16 vCPUs (AMD EPYC, Intel Xeon).", "HSE06 levels in VASP, 4 runs (100 atoms): 84 to 112 s each on 16 vCPUs (AMD EPYC, Intel Xeon).", "r²SCAN optical spectrum in VASP, 4 runs (100 atoms): 263 to 402 s each on 16 vCPUs (AMD EPYC, Intel Xeon)."]}